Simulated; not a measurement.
{"subject": "Segregation of S in place of Sc to the coincidence interface of Al3Sc(111) with N-terminated WC-type TaN(0001)", "series": ["Guests in place of Sc at the coincidence interface of Al3Sc(111) with N-terminated WC-type TaN(0001), in which the guest changes", "S in place of Sc at the interfaces of Al3Sc (L12), in which the other material or the faces that meet changes"], "method": "Plane-wave PAW r²SCAN, at a cutoff of 510 eV, with no spin–orbit coupling, zero-point energy or entropy. The periodic cell has 156 sites and one guest for every 0.87 nm² of the interface, 10.0 Å from its images. Its size is fixed, and its second interface, whose atoms are held, is 13.1 Å away across the Al3Sc. The learned potential PET-MAD proposed forms at the interface from 24 starts. r²SCAN relaxed 2 of those forms, mostly the likeliest to be lowest. The perfect crystal, in a cell of 108 sites, was searched likewise. Throughout, the perfect crystal included, the guest replaces one Sc atom. It may prefer another sort of site, which isn't compared here. A guest beside a vacancy wasn't tried, and a large one may lie lower there. Nor was it tried on the sites of the TaN or inside that, where it may lie lower. Relaxations ran to 0.015 eV/Å, looser than the program's default, on 4 k-points with a Gaussian smearing of 0.25 eV. Each energy is a single point on 28 k-points, at a smearing of 0.15 eV, with a search for lower electronic states, extrapolated to no smearing. In those the program solves a few k-points and interpolates to the rest, which isn't its default, and the search's trials take a coarser mesh. The other cells' meshes are about as dense. The other methods are such single points on r²SCAN's lowest structures, scaled to their own volume of Al3Sc: PBEsol (480 eV, lengths × 0.9961) and RPBE (480 eV, lengths × 1.0128). Neighbours are an element's atoms up to 1.25 times as far as its nearest. A segregation energy is a form's energy less that of the guest's lowest form in the perfect crystal, so a negative one means that the interface binds it. Whether the guest would dissolve or precipitate isn't tested.", "known_errors": "In our tests on 6 cases at interfaces, twice the area moved the lowest segregation energy by 0.04 eV on average (8% of the mean size, and at most 0.11 eV), and the change in the work of separation by 0.07 eV on average (8% of the mean size, and at most 0.18 eV). Harder searches on other potentials found a form over 0.05 eV lower, in the bulk or at the interface, in none of 20 random cases, and on the faces in 4 of 20. None of those tests had a compound wire or SiO2. ", "lab_check": "Too few measurements could be compared to pass or fail our segregation energies at interfaces. Against the only one, a loosely measured enthalpy at Al's interface with Al₂O₃, r²SCAN bound the guest too weakly, by 57% of the measured size.", "clean_interface": {"method": "r²SCAN", "surface_cells_of_wire_and_partner": [1, 4], "angle_between_their_shortest_lattice_vectors_deg": 0.0, "wire_strain_percent": 0, "partner_principal_strains_percent": [-1.6, -1.6], "wire_thickness_A": 13.1, "partner_thickness_A": 9.9, "wire_atoms_in_a_full_layer": 12, "wire_atoms_added_at_the_interface": 0, "wires_outer_layers": [{"atoms": 12, "spacing_from_the_partners_first_layer_A": 1.2}], "pairs_across_the_interface": {"Al-N": {"shortest_A": 2.01, "within_2.3_A": {"pairs_per_nm2": 31.1, "mean_A": 2.02}}, "Al-Ta": {"shortest_A": 3.06, "within_3.49_A": {"pairs_per_nm2": 31.1, "mean_A": 3.08}}, "Sc-N": {"shortest_A": 2.17, "within_2.89_A": {"pairs_per_nm2": 10.4, "mean_A": 2.17}}, "Sc-Ta": {"shortest_A": 3.2, "within_4.08_A": {"pairs_per_nm2": 10.4, "mean_A": 3.2}}}, "work_of_separation_J_m2": 5.52, "work_of_parting_one_layer_within_the_wire_J_m2": 2.63, "found_by": "learned potentials' searches over translations and the number of the wire's formula units, with the lowest forms relaxed in r²SCAN. The orientation and termination were chosen, and the interface was kept sharp."}, "in_the_perfect_crystal": [{"form": "in place of Sc", "r²SCAN": {"site_without_the_guest": {"neighbours": "12 Al at a mean 2.89 Å", "Voronoi_volume_A3": 17.1}, "guest_off_that_site_A": 1.25, "guest_to_neighbours_A": {"Al": [2.34, 2.35, 2.35, 2.35], "Sc": [2.81]}, "guest_Voronoi_volume_A3": 16.5, "largest_move_of_the_host_A": 0.17, "guest_Bader_charge_e": -2.08}}], "at_the_interface": [{"form": "in place of Sc, 2.1 Å from the plane (the roomiest site)", "such_places_per_nm2": 3.46, "r²SCAN": {"site_without_the_guest": {"neighbours": "12 Al at a mean 2.90 Å and 6 N at a mean 4.41 Å", "Voronoi_volume_A3": 17.2}, "guest_off_that_site_A": 0.86, "guest_to_neighbours_A": {"Al": [2.35, 2.35, 2.35], "N": [3.15, 3.15, 3.15]}, "guest_Voronoi_volume_A3": 16.4, "largest_move_of_the_host_A": 0.13, "guest_Bader_charge_e": -1.76, "segregation_energy_eV": -0.92}}, {"form": "in place of Sc, 1.7 Å from the plane (the tightest site)", "such_places_per_nm2": 3.46, "r²SCAN": {"site_without_the_guest": {"neighbours": "3 N at a mean 2.17 Å and 9 Al at a mean 2.86 Å", "Voronoi_volume_A3": 13.4}, "guest_off_that_site_A": 1.19, "guest_to_neighbours_A": {"Al": [2.24, 2.24, 2.57, 2.58, 2.73], "N": [2.65, 3.17, 3.18], "Sc": [2.83]}, "guest_Voronoi_volume_A3": 14.7, "largest_move_of_the_host_A": 0.32, "guest_Bader_charge_e": -1.91, "segregation_energy_eV": -0.39}}], "lowest_form": {"segregation_energy_eV": {"r²SCAN": -0.92, "PBEsol": -0.91, "RPBE": -0.83}, "agreement": "The methods agree on the sign. In r²SCAN, PBEsol and RPBE the interface binds the guest. They span 0.09 eV, or 10% of the largest."}, "cohesion": {"method": "The cell is parted between its two materials by 13 Å of vacuum, with a dipole correction, and relaxed. The change in the work of separation is the guest's energy on the faces less that in its lowest form at the interface (Rice and Wang's measure), so a positive one strengthens it and a negative one embrittles it. This is ideal brittle parting, with no plasticity, and it matters only as far as the guest gathers there. r²SCAN relaxed 4 forms on the faces, all but one from the potential. The two materials stay joined at the cell's second interface.", "lab_check": "This sort missed its lab check, of the sign of a guest's effect on adhesion. With the guest in the lowest form that counted on either face, r²SCAN (in some cases r²SCAN+rVV10) had the right sign in 12 of 13 cases where it lowers a measured adhesion, and in 6 of 11 where it raises one (3 of 11 before we found values on oxides' faces unsound, and stopped counting them). With the guest kept on the wire's face those were 9 of 13 and 9 of 11. Most of the measurements are loose, and a bare face can be far more reactive than a real one.", "doubts": ["Some of these results are doubtful; see the notes after them."], "with_the_guest_on_the_face_of_the_wire": {"form": "0.8 Å beyond the outermost plane of the face of Al3Sc, with one Sc site left empty 3.6 Å away", "r²SCAN": {"site_without_the_guest": {"neighbours": "9 Al at a mean 2.88 Å"}, "guest_off_that_site_A": 3.61, "guest_to_neighbours_A": {"Al": [2.35, 2.36, 2.36], "Sc": [3.15, 3.33, 3.33]}, "largest_move_of_the_host_A": 0.64, "guest_Bader_charge_e": -1.7, "change_in_work_function_eV": -0.21, "segregation_energy_eV": -2.27}, "change_in_work_of_separation_eV_per_guest": {"r²SCAN": -1.34, "PBEsol": -0.91, "RPBE": -1.08}, "at_this_coverage": {"r²SCAN": {"J_m2": -0.25, "percent_of_the_clean_work": -4.5}}, "agreement": "The methods agree on the sign. In r²SCAN, PBEsol and RPBE it lowers the work of this parting, which may not be the easiest. They span 0.43 eV, or 32% of the largest."}, "with_the_guest_on_the_face_of_the_other_material": "No form there counted, so there's no value, though that parting may be the easier one.", "notes_on_the_results": {"doubts": ["The clean Al3Sc parts more easily within itself, so this isn't where the joint would break, and its own atoms may also gain by staying on the other face.", "So its faces are metastable, and the value of a guest that disturbs them is unsure by up to about 1.4 eV."]}}, "structure": {"about": "The lowest form at the interface, relaxed in r²SCAN, in Å, from the guest outwards. The interface is normal to z.", "cell": [[8.669, 5.005, 0.0], [-8.669, 5.005, 0.0], [-2.89, 1.668, 22.965]], "atoms": "S 0.00 0.00 0.00; Al 0.00 -1.73 1.58; Al -1.50 0.88 1.58; Al 1.51 0.88 1.58; Al -1.41 -2.47 -0.84; Al 1.42 -2.47 -0.85; Al 2.85 0.02 -0.84; Al -2.85 0.02 -0.84; Al -1.44 2.47 -0.84; Al 1.44 2.47 -0.84; N -1.41 -0.81 2.70; N 1.41 -0.81 2.70; N 0.00 1.63 2.70; Al 1.40 -0.81 -3.15; Al -1.40 -0.81 -3.15; Al 0.00 1.62 -3.15; Sc -2.92 -1.68 1.42; Sc 2.92 -1.68 1.42; Sc 0.00 3.37 1.42; Ta 0.00 0.01 4.13; N 0.00 -3.36 2.69; N -2.91 1.69 2.69; N 2.91 1.69 2.69; Sc 0.00 -3.35 -3.19; Sc -2.90 1.68 -3.19; Sc 2.90 1.68 -3.19; Al -4.37 0.81 1.54; Al 4.38 0.80 1.54; Al -2.88 3.40 1.54; Al 0.00 -4.97 -0.84; Ta -1.45 -2.49 4.14; Ta 1.45 -2.49 4.14; Ta -2.89 0.00 4.14; Ta 2.89 0.00 4.14; Ta 1.44 2.51 4.14; Ta -1.44 2.51 4.14; Al 4.32 2.50 -0.84; Al 4.36 -2.51 -0.84; N -4.37 -0.81 2.75; N 4.37 -0.81 2.75; N -1.48 4.20 2.75; Al -2.88 -3.34 -3.22; Al -4.33 -0.82 -3.22; Al 2.88 -3.34 -3.23; Al 4.33 -0.82 -3.22; Al 0.00 -1.66 -5.57; Al 1.44 0.84 -5.57; Al -1.44 0.84 -5.57; N 1.45 -0.83 5.59; N -1.45 -0.83 5.59; N 0.00 1.68 5.59; Sc -5.78 0.01 -0.89; Sc 5.78 0.01 -0.89; Al -5.79 -1.61 1.54; Ta -4.33 -2.49 4.15; Sc 2.89 -1.66 -5.58; Sc -2.89 -1.66 -5.58; Sc 0.00 3.34 -5.58; Ta -4.34 2.51 4.15; N 0.00 -3.33 5.59; N -2.89 1.67 5.59; N 2.89 1.67 5.59; N -5.78 1.63 2.75; N 5.78 1.63 2.75; Ta 0.00 0.01 7.04; Al 1.45 -4.17 -5.59; Ta -5.78 0.01 4.16; Al 4.34 0.83 -5.59; Ta 5.78 0.01 4.16; Al -4.34 0.83 -5.59; N -2.89 -3.32 5.60; N -4.33 -0.83 5.60; N 4.33 -0.83 5.60; N 1.44 4.17 5.60; N -1.44 4.17 5.60; Al -7.17 0.82 1.54; Al 7.17 0.82 1.54; Ta 1.44 -2.50 7.04; Ta -1.44 -2.50 7.04; Ta 2.89 0.01 7.04; Ta -2.89 0.01 7.04; Ta 1.44 2.51 7.04; Ta -1.44 2.51 7.04; N -7.19 -0.81 2.75; Al 7.21 -0.84 -3.23; Al -7.21 -0.84 -3.22; Sc 0.00 0.00 -8.03; Al 5.78 -1.65 -5.59; Al -5.78 -1.66 -5.58; N -5.78 1.68 5.60; Al 1.46 -2.49 -7.92; Al -1.43 2.52 -7.92; Al -1.47 -2.49 -7.92; Al 2.89 -0.02 -7.92; Al -2.89 -0.02 -7.92; Al 1.42 2.52 -7.92; Ta -4.33 -2.50 7.05; Ta -4.33 2.51 7.05; N 1.45 -0.83 8.49; N -1.45 -0.83 8.49; N 0.00 1.68 8.49; Ta 5.78 0.01 7.05; Ta -5.78 0.01 7.05; N 0.00 -3.33 8.49; N 2.89 1.67 8.49; N -2.89 1.67 8.49; Al 7.22 0.83 -5.59; Al -4.31 -2.49 -7.92; Al 4.31 -2.48 -7.92; N -2.89 -3.33 8.49; N 4.33 -0.83 8.49; N -4.33 -0.83 8.49; N -1.44 4.17 8.49; Ta -8.67 0.00 4.15; Sc 5.78 0.00 -8.04; Sc -5.78 0.00 -8.04; Ta 0.00 0.01 9.94; Ta 1.45 -2.49 9.95; Ta -1.45 -2.49 9.95; Ta 2.89 0.00 9.95; Ta -2.89 0.00 9.95; Ta -1.44 2.51 9.95; Ta 1.44 2.51 9.95; N -5.78 1.68 8.49; Al 1.42 -0.81 -10.45; Al -1.42 -0.81 -10.45; Al 0.00 1.64 -10.45; Sc 0.00 -3.33 -10.21; Sc 2.89 1.67 -10.21; Sc -2.89 1.67 -10.21; Ta -4.33 -2.49 9.95; Ta 0.00 5.00 9.95; Ta -4.34 2.51 9.95; Ta -8.67 0.01 7.04; N -7.23 -0.83 8.49; Al 2.89 -3.36 -10.45; Al 4.36 -0.81 -10.45; Al -4.36 -0.81 -10.45; N -1.40 -0.80 11.38; N 1.40 -0.80 11.38; N 0.00 1.62 11.38; Ta 5.78 0.01 9.94; Ta -5.78 0.01 9.94; Al 8.67 -0.02 -7.92; N 0.00 -3.33 11.31; N 2.89 1.67 11.31; N -2.89 1.67 11.31; Al 5.78 1.64 -10.45; N 4.38 -0.80 11.38; N -4.38 -0.80 11.38; N -1.49 4.20 11.38; Al 7.20 -0.81 -10.45; Al -7.20 -0.81 -10.45; N 5.78 1.62 11.38; N -5.78 1.62 11.38; N -7.18 -0.80 11.38"}, "run_times": ["relaxations with the learned potential PET-MAD, which propose the guest's sites, 3 runs (108 to 156 atoms): 122 to 194 s each on 16 vCPUs (AMD EPYC).", "r²SCAN relaxation, 12 runs (108 to 156 atoms): 79 to 1,688 s each on 8 vCPUs (AMD EPYC, AMD EPYC 9755, Intel Xeon).", "r²SCAN single point, with a search for lower electronic states, in the DFT code, 2 runs (108 atoms): 355 to 375 s each on 8 vCPUs (AMD EPYC).", "PBEsol stresses of the perfect crystal, for its lattice, in the DFT code (4 atoms): 5 s on 16 vCPUs (AMD EPYC).", "PBEsol single point, with a search for lower electronic states, in the DFT code, 2 runs (108 atoms): 85 to 137 s each on 8 vCPUs (AMD EPYC).", "RPBE stresses of the perfect crystal, for its lattice, in the DFT code (4 atoms): 5 s on 16 vCPUs (AMD EPYC).", "RPBE single point, with a search for lower electronic states, in the DFT code, 2 runs (108 atoms): 108 to 166 s each on 8 vCPUs (AMD EPYC).", "r²SCAN single point, with a search for lower electronic states, in the DFT code, 5 runs (156 atoms): 654 to 3,591 s each on 16 vCPUs (AMD EPYC, Intel Xeon).", "PBEsol single point, with a search for lower electronic states, in the DFT code, 2 runs (156 atoms): 314 to 775 s each on 16 vCPUs (Intel Xeon).", "PBEsol single point, with a search for lower electronic states, in the DFT code, 2 runs (156 atoms): 28 to 46 s each on one H200.", "RPBE single point, with a search for lower electronic states, in the DFT code, 2 runs (156 atoms): 364 to 684 s each on 16 vCPUs (Intel Xeon).", "RPBE single point, with a search for lower electronic states, in the DFT code, 2 runs (156 atoms): 23 to 92 s each on one H200.", "r²SCAN single point, with a search for lower electronic states, in the DFT code (156 atoms): 187 s on one H200.", "r²SCAN single point, with a search for lower electronic states, in the DFT code (156 atoms): 206 s on one H100.", "PBEsol single point, with a search for lower electronic states, in the DFT code (156 atoms): 49 s on one H100.", "RPBE single point, with a search for lower electronic states, in the DFT code (156 atoms): 116 s on one H100."]}